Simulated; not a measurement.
{"formula": "CdSnAs2", "space_group": "I-42d", "property": "core-level shift in X-ray photoemission", "of": {"line": "As 3d", "reference": "arsenic, in space group 166"}, "method": {"name": "r²SCAN without spin–orbit coupling, with a core electron taken out of one atom in a supercell of 64 atoms, and the valence electrons relaxed (ΔSCF). Our own script subtracts the reference crystal's result", "program": "VASP 6.6.1", "known_error": "In our tests on 43 lines of metals it missed the measured shifts by 0.3 eV on average, and Pd's and Pt's in intermetallics were about 0.6 too high."}, "notes": ["A positive shift is a higher binding energy than the reference's. The initial-state part is from the level's depth in the ground state, and the screening part is positive where the hole is screened less well than in the reference. Satellites, vibrations and surfaces are left out.", "The level's depth is from the crystal's own cell, and the screening part from two runs of the supercell with the same settings, with the hole and without. There the hole's atom is a species of its own, and the others may have softer PAW files.", "The reference was calculated at its measured structure."], "caution": "Some of these results are doubtful; see the notes after them.", "structure": {"cell": {"a": 6.116, "c": 11.964}, "sites": [["Cd", "4a", 0, 0, 0], ["Sn", "4b", 0, 0, 0.5], ["As", "8d", 0.2541, 0.25, 0.125]], "relaxed_in": "r²SCAN+rVV10", "starting_structure": "a calculated one from the Materials Project"}, "values": {"binding_energy_from_the_fermi_level_eV": 40.28, "binding_energy_shift_eV": -1.42, "initial_state_part_eV": -1.4, "screening_part_eV": -0.01, "counted_from": "the Fermi level", "reference_counted_from": "the Fermi level"}, "ground_state": {"method": "r²SCAN+rVV10", "program": "our DFT code", "energy_above_hull_meV_per_atom": 0, "magnetic_order": "none"}, "notes_on_the_results": {"notes": ["The crystal has too few states at the Fermi level to take the hole's electron, so the supercell is left charged, with no correction for that. The energies may be too low by 0.1 to 0.3 eV.", "In the supercell of the reference, arsenic, the hole raises the Fermi level by 0.2 eV, so these energies may all be too low by up to that much.", "The remaining notes are on the crystal's structure and ground state.", "The ground state's bands, in r²SCAN+rVV10, touch or overlap only slightly, and that functional can close a real gap."]}, "run_times": {"this_property": ["VASP, r²SCAN ground state with its core levels, 2 runs: 33 s (2 atoms, 5,488 k-points) and 62 s (8 atoms, 432 k-points) on 16 vCPUs (AMD EPYC).", "VASP, r²SCAN ΔSCF core-level binding energy from a ground state and a core-hole run, 3 runs: from 2.6 min (32 atoms, 28 k-points) to 8.4 min (64 atoms, 16 k-points) on 16 vCPUs (AMD EPYC), summing to 18 min.", "Together these used 5.3 vCPU-hours.", "Its runs, timed or not, include those on its reference."]}}